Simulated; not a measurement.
{"formula": "HgCdTe2", "space_group": "R3m", "property": "Seebeck coefficient against doping and temperature", "of": {"carriers": "holes"}, "method": {"name": "Boltzmann equation at a constant relaxation time, on HSE06's bands with spin–orbit coupling, as our own script fitted them to its levels and r²SCAN's", "program": "The DFT code and BoltzTraP2 26.3.1", "known_error": "In our tests on five undoped semimetals at 300 K, it had the wrong sign in two, and missed the measured coefficients by 8 to 79 μV/K, while it gave another, Fe₂VAl, a false gap of about 1 eV. In later tests with the DFT code on ScAs and WSi₂, whose bands overlap by over 1 eV, it had the right signs, and missed their small coefficients by up to 7 μV/K. In our tests on 16 doped crystals with gaps under 1 eV in r²SCAN, it missed 66 measured coefficients by 20 μV/K in the median, and nine in ten by under 70."}, "notes": ["BoltzTraP2 interpolated the bands from 130 k-points that symmetry leaves distinct, and misses further points near the edges by about 1 meV.", "The undoped values hang on the gap, and the coefficient above all on the assumption that electrons and holes have the same relaxation time. At 300 K they hold only for a perfect crystal, since a real one's defects can outnumber so few carriers.", "Each mass is that of one parabolic band with as many holes and the same conductivity or Seebeck coefficient. Those are of the holes alone, and count the undoped crystal's own among them.", "The values without an axis are for grains of all orientations side by side.", "While one sign of carrier conducts, the coefficient depends on how the relaxation time changes with energy, and not on its length. The second set of values has scattering in proportion to the density of states, which in doped crystals missed measurements by more, nearly always falling short, and sometimes had the wrong sign.", "The highest power factor is sought among the dopings of 10¹⁷ to 10²¹ per cm³ that give the coefficient the carriers' own sign, and leave the Fermi level within 0.5 eV of the gap.", "Doping only moves the Fermi level in the static crystal's bands, which is crude at 10²¹ per cm³. Phonon drag and polarons are left out, and whether the crystal can be so doped or so heated isn't calculated.", "The remaining notes are on the crystal's structure and ground state.", "With spin–orbit coupling a gap in r²SCAN+rVV10 is usually too narrow, so it needn't be nearer the real one than the gap without."], "caution": "Some of these results are doubtful; see the notes after them.", "values": {"net_doping_per_cm3": [1e+18, 1e+19, 1e+20, 1e+21], "seebeck_coefficient_microvolt_per_K": {"300 K": [440, 248, 92, 25], "600 K": [257, 336, 160, 50], "900 K": [-87, 308, 208, 75]}, "seebeck_coefficient_with_scattering_by_density_of_states_microvolt_per_K": {"300 K": [361, 190, 57, 9], "600 K": [-333, 99, 107, 17], "900 K": [-182, -238, 105, 28]}, "seebeck_coefficient_by_axis_microvolt_per_K": {"a": {"300 K": [435, 245, 91, 26], "600 K": [253, 334, 159, 51], "900 K": [-90, 306, 208, 75]}, "c": {"300 K": [452, 257, 93, 24], "600 K": [266, 339, 160, 49], "900 K": [-78, 312, 208, 75]}}, "conductivity_over_relaxation_time_1e18_per_ohm_m_s": {"300 K": [0.06, 0.59, 5.6, 43], "600 K": [0.082, 0.56, 5.4, 42], "900 K": [0.42, 0.6, 5.1, 41]}, "conductivity_over_relaxation_time_by_axis_1e18_per_ohm_m_s": {"a": {"300 K": [0.064, 0.63, 5.9, 45], "600 K": [0.087, 0.59, 5.6, 44], "900 K": [0.45, 0.63, 5.4, 43]}, "c": {"300 K": [0.051, 0.52, 5.2, 38], "600 K": [0.073, 0.51, 5.0, 38], "900 K": [0.37, 0.55, 4.7, 37]}}, "undoped_seebeck_coefficient_microvolt_per_K": {"300 K": -438, "600 K": -214, "900 K": -146}, "undoped_seebeck_coefficient_with_scattering_by_density_of_states_microvolt_per_K": {"300 K": -503, "600 K": -235, "900 K": -156}, "undoped_seebeck_coefficient_by_axis_microvolt_per_K": {"a": {"300 K": -436, "600 K": -216, "900 K": -149}, "c": {"300 K": -441, "600 K": -210, "900 K": -140}}, "undoped_conductivity_over_relaxation_time_1e18_per_ohm_m_s": {"300 K": 0.0021, "600 K": 0.12, "900 K": 0.53}, "undoped_conductivity_over_relaxation_time_by_axis_1e18_per_ohm_m_s": {"a": {"300 K": 0.0022, "600 K": 0.12, "900 K": 0.56}, "c": {"300 K": 0.0018, "600 K": 0.1, "900 K": 0.46}}, "undoped_carriers_of_each_sign_per_cm3": {"300 K": 2900000000000000.0, "600 K": 2.1e+17, "900 K": 1.2e+18}, "fermi_level_below_the_valence_band_top_eV": {"300 K": [-0.06, 0.0, 0.11, 0.44], "600 K": [-0.18, -0.06, 0.09, 0.43], "900 K": [-0.29, -0.15, 0.05, 0.42]}, "conductivity_mass_in_electron_masses": {"300 K": [0.47, 0.48, 0.5, 0.66], "600 K": [0.5, 0.5, 0.52, 0.67], "900 K": [0.53, 0.53, 0.55, 0.68]}, "seebeck_mass_in_electron_masses": {"300 K": [0.66, 0.67, 0.7, 0.84], "600 K": [0.7, 0.7, 0.72, 0.84], "900 K": [0.73, 0.73, 0.75, 0.86]}, "highest_power_factor_over_relaxation_time_1e10_W_per_m_K2_s": {"300 K": 5.0, "600 K": 14, "900 K": 26}, "doping_at_that_power_factor_per_cm3": {"300 K": 5e+19, "600 K": 2e+20, "900 K": 3e+20}, "seebeck_coefficient_at_that_power_factor_microvolt_per_K": {"300 K": 126, "600 K": 130, "900 K": 128}, "gap_of_these_bands_eV": 0.32}, "structure": {"cell": {"a": 4.615, "c": 22.558}, "sites": [["Hg", "3a", 0, 0, 0], ["Cd", "3a", 0, 0, 0.4997], ["Te", "3a", 0, 0, 0.1255], ["Te", "3a", 0, 0, 0.6249]], "relaxed_in": "r²SCAN+rVV10", "starting_structure": "a calculated one from the Materials Project"}, "ground_state": {"method": "r²SCAN+rVV10", "program": "dft", "energy_above_hull_meV_per_atom": 4, "magnetic_order": "none"}, "notes_on_the_results": {"notes": ["The bands are r²SCAN's, corrected by a fit to HSE06's own levels at 76 k-points. Near the edges the fit misses a point that is left out of it by about 14 meV, on average.", "The bands have a gap of 0.32 eV, against next to no gap or overlap in r²SCAN with spin–orbit coupling.", "Within 0.3 eV of their top, the valence bands have maxima at Γ (one valley) and at Γ (one valley, 0.02 eV lower).", "The undoped crystal's own electrons and holes change the coefficient by 10 μV/K or more up to 10¹⁸ per cm³ at 600 K and up to 10¹⁹ at 900 K, and the second set's often at heavier doping and lower temperature too. Those values, of which some even have their sign reversed, hang on the gap, and on giving electrons and holes the same relaxation time.", "The remaining notes are on the crystal's structure and ground state.", "In r²SCAN+rVV10, a gap as narrow as this crystal's is often half the real one, or less."]}, "run_times": {"this_property": ["r²SCAN single point, 2 runs (4 atoms): 6 s (64 k-points) and 8 s (256 k-points) on 4 vCPUs (AMD EPYC).", "r²SCAN single point with band energies, 3 runs (4 atoms, 196 k-points): from 6 s (bands at 3 k-points) to 15 s (bands at 98 k-points) on 4 vCPUs (AMD EPYC), summing to 28 s.", "r²SCAN+SOC single point with band energies, 4 runs (4 atoms, 196 k-points): from 17 s (bands at 8 k-points) to 28 s (bands at 35 k-points) on 4 vCPUs (AMD EPYC), summing to 84 s.", "r²SCAN+SOC single point with band energies, 2 runs (4 atoms, 196 k-points): 12 s (bands at 41 k-points) and 13 s (bands at 62 k-points) on 16 vCPUs (AMD EPYC).", "Gaussian-process model of a hybrid's correction to the bands, 4 runs: 1 to 2 s each on 4 vCPUs (AMD EPYC), summing to 7 s.", "HSE06+SOC single point with band energies, 3 runs (4 atoms, 32 k-points, light settings): from 69 s (bands at 20 k-points) to 1.8 min (bands at 28 k-points) on 16 vCPUs (AMD EPYC), summing to 4.5 min.", "BoltzTraP2, band interpolation and Boltzmann transport (4 atoms, 10 bands, 130 irreducible k-points): 14 s on 4 vCPUs (AMD EPYC).", "BoltzTraP2, band interpolation and search for valleys (4 atoms, 10 bands, 130 irreducible k-points): 11 s on 4 vCPUs (AMD EPYC).", "Together these used 89 vCPU-minutes."]}}